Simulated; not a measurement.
{"formula": "Pd9CuSn2", "space_group": "P4/mmm", "property": "relaxed structure and formation energy", "method": {"name": "r²SCAN", "program": "dft", "known_error": "On alloys and other crystals with few anions or none in our tests, it missed measured formation enthalpies by 0.05 eV per atom and volumes by 1.5% on average. Its competing phases and elements may have used any of our builds. Put on one zero, their energies agreed within 0.13 meV per atom in nine of ten, but about one magnetic run in fifty ended in another state."}, "notes": ["A learned potential took the relaxation's first steps, and DFT finished it. No distortion of lower symmetry was looked for, except any that an order of spins or orbitals brings, so the crystal may be unstable against one.", "The values with spin–orbit coupling rest on a further run, with no atom moved. All the others leave it out.", "The hull is built from a list of measured and predicted phases of these elements, in the same method. Most of those were relaxed by a learned potential and then loosely by DFT, which in a few left the potential's cell as it was.", "In our tests the cohesive energies of 22 transition metals missed by 0.4 eV per atom on average, and a compound carries its elements' errors in proportion.", "The states at the Fermi level are averaged over about 0.1 eV.", "A label such as Pd1 counts that element's sites, in the structure's order.", "The formation energy is relative to fcc Pd (ferromagnetic in r²SCAN, unlike the real metal; the moments lower that metal by about 10 meV per Pd atom), fcc Cu and grey Sn.", "Our list of phases has no other structure of this formula, so none was compared.", "r²SCAN puts grey tin, the reference for Sn, about 0.1 eV per atom too far below white tin, the metal (against the real difference in Mehl et al., arXiv:2010.07168). So a metal's formation energy can be about 0.1 eV too high for each Sn atom, as our fit to measured intermetallics also finds, with a wide scatter. That changes its energy above the hull only where elemental Sn is a competing phase."], "structure": {"cell": {"a": 3.986, "c": 11.649}, "sites": [["Pd", "1a", 0, 0, 0], ["Pd", "2e", 0, 0.5, 0.5], ["Pd", "2g", 0, 0, 0.3297], ["Pd", "4i", 0, 0.5, 0.1582], ["Cu", "1c", 0.5, 0.5, 0], ["Sn", "2h", 0.5, 0.5, 0.3255]], "relaxed_in": "r²SCAN", "before_relaxation": {"source": "a calculated one from the Alexandria database", "space_group": "P4/mmm", "cell": {"a": 4.022, "c": 11.826}, "sites": [["Pd", "1a", 0, 0, 0], ["Pd", "2e", 0, 0.5, 0.5], ["Pd", "2g", 0, 0, 0.33], ["Pd", "4i", 0, 0.5, 0.1582], ["Cu", "1c", 0.5, 0.5, 0], ["Sn", "2h", 0.5, 0.5, 0.326]]}}, "values": {"formation_energy_eV_per_atom": -0.327, "energy_above_hull_meV_per_atom": 37, "cohesive_energy_eV_per_atom": 4.27, "band_gap_eV": 0.0, "states_at_fermi_level_per_eV_per_atom": 0.81, "unenhanced_sommerfeld_coefficient_mJ_per_K2_per_mol_of_atoms": 1.91, "density_g_per_cm3": 11.3, "volume_Å3_per_atom": 15.42, "magnetic_order": "none", "formation_energy_with_spin_orbit_eV_per_atom": -0.324, "band_gap_with_spin_orbit_eV": 0.0, "states_at_fermi_level_with_spin_orbit_per_eV_per_atom": 0.8, "dimensions_of_bonding": 3, "is_polar": false, "nearest_neighbours_Å": {"Pd–Cu": 2.71, "Pd–Pd": 2.71, "Pd–Sn": 2.79}, "neighbours": {"Pd1": "8 Pd at 2.71 Å and 4 Cu at 2.82 Å [cuboctahedron]", "Pd2": "8 Pd (4 at 2.81 and 4 at 2.82 Å) and 4 Sn at 2.85 Å [cuboctahedron]", "Pd3": "8 Pd (4 at 2.81 and 4 at 2.82 Å) and 4 Sn at 2.82 Å [cuboctahedron]", "Pd4": "8 Pd (2 at 2.71 and 6 at 2.82 Å), 2 Cu at 2.71 Å and 2 Sn at 2.79 Å [cuboctahedron]", "Cu": "12 Pd (8 at 2.71 and 4 at 2.82 Å) [cuboctahedron]", "Sn": "12 Pd (4 at 2.79, 4 at 2.82 and 4 at 2.85 Å) [cuboctahedron]"}, "shortest_distances_of_other_pairs_Å": {"Cu–Sn": 3.79, "Cu–Cu": 3.99, "Sn–Sn": 3.99}, "lowest_mixture_of_other_formulas": [{"formula": "Pd5Sn", "space_group": "Cmme", "share_of_atoms": 0.5, "formation_energy_eV_per_atom": -0.353, "structure_is_by_analogy": true}, {"formula": "Pd3Sn", "space_group": "Pm-3m", "share_of_atoms": 0.333, "formation_energy_eV_per_atom": -0.5, "structure_is_from": "the Materials Project"}, {"formula": "PdCu", "space_group": "Pm-3m", "share_of_atoms": 0.167, "formation_energy_eV_per_atom": -0.124, "structure_is_from": "the Materials Project"}], "energy_above_that_mixture_meV_per_atom": 37}, "notes_on_the_results": {"notes": ["The relaxed crystal is itself among the listed phases, one from Alexandria.", "No lower state came from starting with parallel or opposed spins."]}, "run_times": {"relaxation_and_ground_state": ["The learned potential PET-MAD, first guess at the structure, which DFT may not use (12 atoms): 14 s on 4 vCPUs (AMD EPYC).", "r²SCAN single point, 17 runs (12 atoms): from 10 s (50 k-points, spin-polarised) to 35 s (243 k-points, spin-polarised, light settings) on 4 vCPUs (Intel Xeon), summing to 6.0 min.", "r²SCAN single point, 4 runs (spin-polarised, light settings): from 10 s to 18 s (both of those: 12 atoms, 243 k-points) on 16 vCPUs (AMD EPYC), summing to 52 s.", "r²SCAN relaxation (12 atoms, 196 k-points, 5 steps): 9 s on 16 vCPUs (Intel Xeon).", "r²SCAN single point with band energies (12 atoms, 256 k-points, bands at 126 k-points): 22 s on 16 vCPUs (Intel Xeon).", "r²SCAN single point with density of states (12 atoms, 150 k-points, 1,200-point k-mesh for the density of states): 11 s on 16 vCPUs (Intel Xeon).", "r²SCAN+SOC single point with density of states (12 atoms, 150 k-points, 1,200-point k-mesh for the density of states): 33 s on 16 vCPUs (Intel Xeon).", "Together these used 59 vCPU-minutes."]}}